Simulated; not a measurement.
{"formula": "RhPTe", "space_group": "P2_13", "property": "spin–orbit splittings at the band edges", "method": {"name": "r²SCAN with spin–orbit coupling", "program": "dft", "known_error": "In our tests on 11 semiconductors with no atom heavier than tellurium, r²SCAN's split-off energies were typically 5% under the measured ones (in Carrier and Wei, arXiv:cond-mat/0403409), while its gaps are usually too narrow, and its spin splittings have had only one test against measurement (Sakano et al., arXiv:1205.3005)."}, "notes": ["The bands, and so the gap, were made self-consistent with spin–orbit coupling, with no atom moved.", "Coordinates of k are in the reciprocal axes of the conventional cell."], "caution": "The crystal's structure or ground state is in some doubt; see the notes after the results.", "values": {"r²SCAN_gap_without_the_coupling_eV": 0.89, "r²SCAN_gap_with_the_coupling_eV": 0.8, "valence_top_at": "near k = (0.38, 0, 0.35)", "conduction_bottom_at": "near k = (0.16, 0.11, 0)", "valence_spin_splitting_meV": 100, "conduction_spin_splitting_meV": 56}, "structure": {"cell": {"a": 6.065}, "sites": [["Rh", "4a", 0.0192, 0.0192, 0.0192], ["P", "4a", 0.6185, 0.6185, 0.6185], ["Te", "4a", 0.3796, 0.3796, 0.3796]], "relaxed_in": "r²SCAN", "starting_structure": "a calculated one from the Alexandria database"}, "ground_state": {"method": "r²SCAN", "program": "dft", "energy_above_hull_meV_per_atom": 27, "magnetic_order": "none"}, "notes_on_the_results": {"notes": ["Without the coupling, neither edge is a threefold level that lies clear of the other bands, so no split-off energy is given.", "Spins at the valence edge: the band's two branches lie 104 meV apart. The edge lies 0.199 Å⁻¹ from M, where time reversal makes them meet, and 457 meV higher than the band there. That is more than the splitting, so the edge has been moved by something else, and no linear coefficient describes it.", "Spins at the conduction edge: the band's two branches lie 56 meV apart. The edge is a valley away from the k-points at which time reversal makes them meet, so it has no linear coefficient.", "The remaining notes are on the crystal's structure and ground state.", "The crystal lies 27 meV per atom above another structure of this formula, one from Alexandria in space group Pbca.", "Without spin–orbit coupling, a narrow gap in r²SCAN of a compound of Sb, Te, Hg or Tl can be too wide as well as too narrow."]}, "run_times": {"this_property": ["r²SCAN+SOC single point with band energies (12 atoms, 5×5×5 k-mesh, with a search for the band edges over many further k-points): 36 s on 16 vCPUs (AMD EPYC)."]}}